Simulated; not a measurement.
{"formula": "NpRh3Zn2", "space_group": "P-3m1", "property": "plasma frequency and Fermi velocity", "method": {"name": "r²SCAN", "program": "The DFT code and BoltzTraP2 26.3.1", "known_error": "In our tests on 28 metals, its plasma frequencies missed the measured ones by 13% in the median and were mostly too high, most of all in the magnets Fe and FeSn, at 1.7 and 2.6 times the measured."}, "notes": ["BoltzTraP2 interpolated the bands from 231 irreducible k-points. The sums over the Fermi surface are at 300 K, without spin–orbit coupling. The plasma frequency is Drude's, unscreened. All electrons are taken to have one mean free path λ, which isn't calculated. Correlations that make electrons heavier are left out.", "In reality an actinide's 5f bands are much changed by spin–orbit coupling and by correlation, which are left out, so these figures are only a rough guide wherever those bands reach the Fermi level.", "These are the figures of the magnetic order that is given, and can change much with that order.", "The remaining notes are on the crystal's structure and ground state.", "A partly filled 5f shell has several states in r²SCAN, and a calculation can end in one that is up to 0.1 eV per atom above the lowest, with another gap and another ranking of the magnetic orders. In our tests, r²SCAN's volumes for metals with moments on uranium, plutonium or americium ran from 6% too small to 15% too large.", "The ground state's moments on neptunium are the spins alone, without the orbital moments that spin–orbit coupling brings. The real moments on neptunium, and their order, may be quite different, and in many such metals they vanish.", "DFT can miss strong correlation in the 5f bands of neptunium, so the real states at the Fermi level may be quite different.", "r²SCAN can give a metal moments that are too large, or that the real one lacks, and can choose the wrong order."], "caution": "The crystal's structure or ground state is in some doubt; see the notes after the results.", "structure": {"cell": {"a": 4.437, "c": 5.437}, "sites": [["Np", "1a", 0, 0, 0], ["Rh", "1b", 0, 0, 0.5], ["Rh", "2d", "1/3", "2/3", 0.1925], ["Zn", "2d", "1/3", "2/3", 0.6616]], "relaxed_in": "r²SCAN", "starting_structure": "a calculated one from the Alexandria database"}, "values": {"plasma_frequency_eV": 3.54, "rms_fermi_velocity_1e5_m_per_s": 4.04, "resistivity_times_mean_free_path_1e-16_ohm_m2": 17.5, "lowest_plasma_frequency_eV": 3.45, "highest_plasma_frequency_eV": 3.71, "resistivity_times_mean_free_path_along_best_axis_1e-16_ohm_m2": 15.2, "resistivity_times_mean_free_path_along_worst_axis_1e-16_ohm_m2": 19.0, "spin_polarisation_of_current_percent": -12}, "ground_state": {"method": "r²SCAN", "program": "dft", "energy_above_hull_meV_per_atom": 0, "magnetic_order": "ferromagnetic"}, "notes_on_the_results": {"notes": ["The plasma frequency is 3.45 eV in the ab plane and 3.71 along c, with a root mean square of 3.54.", "The resistivity times λ is 19.0 × 10⁻¹⁶ Ω m² in the ab plane and 15.2 along c, with a harmonic mean of 17.5.", "The mean plasma frequency is 2.35 eV for the majority spin and 2.64 eV for the minority spin, which add in squares. In these sums the two spins have 0.34 and 0.11 states per eV and atom, with root-mean-square velocities of 3.08 and 6.15 × 10⁵ m/s. With one relaxation time, the current's spin polarisation is 12%, in favour of the minority spin.", "The remaining notes are on the crystal's structure and ground state.", "Spin–orbit coupling takes the ground state's density of states at the Fermi level from 0.48 to 0.73 per eV per atom. So large a change may come from a sharp peak, and is then unreliable."]}, "run_times": {"this_property": ["r²SCAN single point with band energies, 3 runs (6 atoms, 972 k-points, spin-polarised): from 39 s (bands at 231 k-points) to 63 s (bands at 320 k-points) on 16 vCPUs (Intel Xeon), summing to 2.5 min.", "BoltzTraP2, band interpolation and Boltzmann transport, 2 runs (6 atoms, 9 bands): 8 s (101 irreducible k-points) and 8 s (231 irreducible k-points) on 4 vCPUs (Intel Xeon).", "Together these used 41 vCPU-minutes."]}}